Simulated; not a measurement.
{"title": "On bare rutile SnO₂(110), Hhfac hands one hfac to one Sn atom, while the rest of it bonds to an O atom", "sort": "barrier of a ligand's transfer to an oxide", "process": "A model of a step in thermal atomic layer etching. Materials and reagents are varied systematically, so this pair needn't be a known or workable etch.", "equation": "O* + Hhfac → O–H* + hfac*", "notation": "A star marks what is bound to the surface. Each gas is the one written molecule, though some would condense or form dimers, as those of Al and Ga do strongly. hfac is hexafluoroacetylacetonate.", "surface": "bare rutile SnO₂(110). The reacting atom is one of the top Sn atoms, chosen for its low coordination. It starts with 5 O as neighbours. Only paths that hand the ligand to that atom were searched.", "series": [{"series": "On oxides, Hhfac hands one hfac to a metal atom, while the rest of it bonds to an O atom", "what_changes": "the surface", "here": "bare rutile SnO₂(110)"}, {"series": "On the (110) face of a rutile dioxide, Hhfac hands one hfac to a metal atom, while the rest of it bonds to an O atom", "what_changes": "the compound", "here": "SnO₂"}, {"series": "On bare rutile SnO₂(110), HL hands one L to one Sn atom, while the rest of it bonds to an O atom", "what_changes": "the ligand L", "here": "hfac"}], "method": {"slab": "The slab was cut from the bulk crystal, with 4 trilayers, of which the lowest 2 are held. Its back is bare and relaxed. For this record DFT relaxed all but the 72 held atoms of the slab's 144 (Sn₄₈O₉₆), in a periodic cell of 11.71 by 11.71 Å at 70° (1.29 nm²) that is 32.5 Å high.", "dft": "Plane-wave PAW DFT, with a cutoff of 570 eV (around which the plane waves fade out), the Γ point alone, Gaussian smearing of 0.02 eV and a dipole correction. Each gas is one molecule in a box, at the same cutoff. Structures were converged on r²SCAN+rVV10's own forces, to 0.03 eV/Å unless a doubt says otherwise, by our optimiser, in which a learned potential only chooses the next point. Each energy is then a single point with a search for lower electronic states, magnetic ones included. The values in HSE06-D3(BJ), rev-vdW-DF2, RPBE and ωB97M-V are such single points on r²SCAN+rVV10's structures, and not those methods' own minima or saddles. RPBE has no dispersion term, so can put a state that dispersion binds, as it does a large adsorbed molecule, far too high.", "search": "Paths were searched with the potential PET-MAD (PET-MAD-S 1.6, learned from r²SCAN without spin), with D3(BJ) added. From 16 choices of reacting atoms it relaxed 224 poses with the bonds half made, tried to climb from 37 of them to saddles, and drove the bonds from 20 other starts, and found 27 paths, repeats included. The choices were of these sorts: H goes to a bridging O that isn't bonded to that Sn atom; H goes to a bridging O of the same Sn atom. 7 of the lowest paths were then tried in DFT. The record gives one that runs downhill from the gas if there is one, and otherwise the lowest, preferring those without side reactions. Each saddle has a negative curvature in DFT, and was followed down on both sides. A lower path, or another reaction altogether, may exist. Any barrier between the gas and the path's start wasn't searched for in DFT.", "zero_point_terms": "They are harmonic, from the vibrations of 12 atoms at and around the reacting bonds, with all the others held. None is given for a value whose free molecule isn't wholly among those atoms.", "warnings": "The optimiser's points go through the program's interface for dynamics, which can warn of a trajectory's energy whenever the search jumps to an unrelated structure. A real change of electronic state at a given structure shows against its single point, and is then listed as a doubt."}, "known_errors": ["This sort of step hasn't been checked against measurements on surfaces.", "A search with twice the effort and another seed led DFT to a highest saddle or a product over 0.1 eV lower in 8 of 28 repeated cases (by up to 1.19 eV), and to another sort of outcome in 3. On bare oxides alone, it found a lower one in 4 of 7. A finer k-mesh changed 14 cases' energies by 0.003 eV on average (0.4% of their mean size), and by at most 0.01.", "Molecules and crystals passed our check of the changes between like cases, against measured or tabulated enthalpies, which include the vibrations that these energies lack. r²SCAN+rVV10's mean errors, with their shares of the enthalpies' mean size, were 0.17 eV (5%) for 19 sublimations of halides, 0.10 eV (9%) for 13 gaseous dimers and adducts, 0.31 eV (33%) for 9 gas reactions that each exchange two to four F for Cl (half of it from InF₃ alone) and 0.33 eV (35%) for 4 reactions that form gaseous acetylacetonates. In the first two groups its values mostly lie above the enthalpies. On r²SCAN+rVV10's structures the four shares were 4, 8, 50 and 52% in HSE06-D3(BJ); 11, 10, 39 and 46% in rev-vdW-DF2; 43, 42, 41 and 53% in RPBE; 4, 5, 35 and 24% in ωB97M-V.", "Energies are electronic ones, extrapolated to no smearing, with no zero-point, thermal or entropy terms and no spin–orbit coupling. They hold for this slab and coverage, and the slab's size wasn't varied for this case."], "doubts": ["Binding on this face changes with the number of layers. On the bare slab, split water is bound about 0.1 eV (6%) more weakly than with five or six.", "Some of these results are doubtful; see the notes after them."], "reacting_bonds": {"site_and_mechanism": "H goes to a bridging O that isn't bonded to that Sn atom", "bonds_to_form": ["O158–Sn116", "H145–O143"], "bonds_to_break": ["H145–O158"]}, "outcome": "One saddle was found on the path.", "values": [{"quantity": "barrier", "definition": "The energy of the saddle less that of the path's start.", "eV": {"r²SCAN+rVV10": 0.21, "HSE06-D3(BJ)": 0.15, "rev-vdW-DF2": 0.22, "RPBE": 0.15, "ωB97M-V": 0.1}, "agreement": "The slab's 4 methods with dispersion span 0.12 eV, or 57% of r²SCAN+rVV10's value.", "zero_point_term_to_add_eV": {"r²SCAN+rVV10": -0.05}}, {"quantity": "saddle's energy from the gas", "definition": "The energy of the saddle less that of the reactants apart. It's negative where the saddle lies below the gas's level.", "eV": {"r²SCAN+rVV10": -1.54, "HSE06-D3(BJ)": -1.32, "rev-vdW-DF2": -1.02, "RPBE": 0.55, "ωB97M-V": -1.72}, "agreement": "The slab's 4 methods with dispersion agree on the sign, and span 0.70 eV, or 45% of r²SCAN+rVV10's value. RPBE, without dispersion, has the opposite sign to r²SCAN+rVV10."}, {"quantity": "reverse barrier", "definition": "The energy of the saddle less that of the path's end.", "eV": {"r²SCAN+rVV10": 1.7, "HSE06-D3(BJ)": 1.73, "rev-vdW-DF2": 1.49, "RPBE": 1.47, "ωB97M-V": 1.69}, "agreement": "The slab's 4 methods with dispersion span 0.24 eV, or 14% of r²SCAN+rVV10's value.", "zero_point_term_to_add_eV": {"r²SCAN+rVV10": -0.04}}, {"quantity": "largest rise", "definition": "Each method's own largest rise from one state to a later one, between the reactants and the products, among the states that it calculated. In r²SCAN+rVV10 it's from the path's start to the saddle.", "eV": {"r²SCAN+rVV10": 0.21, "HSE06-D3(BJ)": 0.15, "rev-vdW-DF2": 0.22, "RPBE": 0.55, "ωB97M-V": 0.1}, "agreement": "The slab's 4 methods with dispersion span 0.12 eV, or 57% of r²SCAN+rVV10's value.", "zero_point_term_to_add_eV": {"r²SCAN+rVV10": -0.05}}, {"quantity": "adsorption energy", "definition": "The energy of the path's start less that of the reactants apart. It's negative where the gas binds, before it reacts. Only places near the reacting sites were searched.", "eV": {"r²SCAN+rVV10": -1.75, "HSE06-D3(BJ)": -1.47, "rev-vdW-DF2": -1.24, "RPBE": 0.4, "ωB97M-V": -1.82}, "agreement": "The slab's 4 methods with dispersion agree on the sign, and span 0.58 eV, or 33% of r²SCAN+rVV10's value. RPBE, without dispersion, has the opposite sign to r²SCAN+rVV10."}, {"quantity": "reaction energy", "definition": "The energy of the path's end less that of the reactants apart. It's negative where the step releases energy. The product is the minimum in which this path ends, and may not be the lowest.", "eV": {"r²SCAN+rVV10": -3.24, "HSE06-D3(BJ)": -3.05, "rev-vdW-DF2": -2.51, "RPBE": -0.92, "ωB97M-V": -3.42}, "agreement": "The slab's 4 methods with dispersion agree on the sign, and span 0.91 eV, or 28% of r²SCAN+rVV10's value. RPBE, without dispersion, has the same sign as r²SCAN+rVV10."}], "rate_constants": {"about": "log₁₀ of rates in s⁻¹ over one saddle at one site, by harmonic transition-state theory. Each takes its method's energies, and r²SCAN+rVV10's quantum vibrations of the atoms that the zero-point terms cover, with those under 50 cm⁻¹ raised to that. The spread is that of the methods with dispersion. It isn't the whole error, since tunnelling, other paths, anharmonic motion and the other atoms' entropy are left out. None is given where a barrier is too low for the theory, or from a molecule that the method binds by under 3kT. They haven't been checked against measurements, and aren't rates of growth or etching.", "tables": [{"of": "From the path's start over the saddle. The molecule can desorb instead, so this doesn't rank gases by how readily they react.", "rates": [{"celsius": 150, "log10_per_second": {"r²SCAN+rVV10": 10.8, "HSE06-D3(BJ)": 11.6, "rev-vdW-DF2": 10.7, "RPBE": null, "ωB97M-V": null}}, {"celsius": 250, "log10_per_second": {"r²SCAN+rVV10": 11.3, "HSE06-D3(BJ)": 11.9, "rev-vdW-DF2": 11.2, "RPBE": null, "ωB97M-V": null}}, {"celsius": 350, "log10_per_second": {"r²SCAN+rVV10": 11.6, "HSE06-D3(BJ)": 12.1, "rev-vdW-DF2": 11.5, "RPBE": null, "ωB97M-V": null}}]}, {"of": "Backwards from the path's end over the saddle.", "rates": [{"celsius": 150, "log10_per_second": {"r²SCAN+rVV10": -7.0, "HSE06-D3(BJ)": -7.4, "rev-vdW-DF2": -4.5, "RPBE": -4.3, "ωB97M-V": -6.9}, "spread_in_decades": 2.9}, {"celsius": 250, "log10_per_second": {"r²SCAN+rVV10": -3.2, "HSE06-D3(BJ)": -3.5, "rev-vdW-DF2": -1.2, "RPBE": -1.0, "ωB97M-V": -3.1}, "spread_in_decades": 2.3}, {"celsius": 350, "log10_per_second": {"r²SCAN+rVV10": -0.6, "HSE06-D3(BJ)": -0.9, "rev-vdW-DF2": 1.1, "RPBE": 1.3, "ωB97M-V": -0.5}, "spread_in_decades": 2.0}]}]}, "notes": ["In the potential, 15 of the 27 paths that were found reached the product with no saddle."], "states": {"about": "All of these are r²SCAN+rVV10's, unless a key names another method. An atom's number is its place in the cell, and a bonded neighbour is any atom within about 1.3 times the sum of the covalent radii, which at a saddle can be a mere contact. Energies count from the surface before the step, with any arriving gas far away. An imaginary wavenumber is from DFT's curvature along a direction that the optimiser's model gave, so its size is a lower limit. Stiff vibrations are the harmonic ones above 1300 cm⁻¹, of the atoms around the reacting bonds alone. A slab's gap and edges are those of the whole thin slab at its k-points, surface states and underside included, so they aren't the material's own. Where a molecule has no bound empty level, its LUMO is a state of its box. The dipole is the whole cell's, and is positive where its positive end is on top.", "in_order": [{"state": "the surface before the step", "is": "a minimum", "bonded_neighbours_Å": {"Sn116": "O104 1.98, O127 2.05, O128 2.05, O134 2.05, O133 2.05", "O143": "Sn124 1.98, Sn125 1.98"}, "bader_charges_e": {"Sn116": 2.53, "O143": -1.22}, "gap_eV": {"r²SCAN+rVV10": 1.44, "HSE06-D3(BJ)": 2.43}, "band_edges_from_the_vacuum_eV": {"r²SCAN+rVV10": {"highest_filled": -7.84, "lowest_empty": -6.4}, "HSE06-D3(BJ)": {"highest_filled": -8.65, "lowest_empty": -6.22}}, "dipole_e_Å": -0.02}, {"state": "the arriving gas", "is": "a molecule of C₅H₂O₂F₆", "lengths_Å": {"H145–O158": 1.01}, "stiff_vibrations_per_cm": [1419, 1541, 2887], "bonded_neighbours_Å": {"H145": "O158 1.01", "O158": "H145 1.01, C153 1.31"}, "bader_charges_e": {"H145": 0.65, "O158": -1.16}, "homo_lumo_gap_eV": {"r²SCAN+rVV10": 3.76, "HSE06-D3(BJ)": 4.67}}, {"state": "the path's start", "is": "a minimum", "energy_eV": -1.75, "lengths_Å": {"O158–Sn116": 2.53, "H145–O143": 3.38, "H145–O158": 1.0}, "stiff_vibrations_per_cm": [1340, 1453, 3196], "bonded_neighbours_Å": {"Sn116": "O104 1.99, O133 2.04, O134 2.04, O127 2.05, O128 2.05, O158 2.53", "O143": "Sn125 1.98, Sn124 1.98", "H145": "O158 1.00", "O158": "H145 1.00, C153 1.34, Sn116 2.53"}, "bader_charges_e": {"Sn116": 2.57, "O143": -1.23, "H145": 0.65, "O158": -1.19, "sum over the atoms from the gas": -0.04}, "gap_eV": {"r²SCAN+rVV10": 1.5, "HSE06-D3(BJ)": 2.49}, "dipole_e_Å": 0.43, "other_bonds_since_the_reactants": "Sn115–O146 formed"}, {"state": "the saddle", "is": "a saddle", "energy_eV": -1.54, "lengths_Å": {"O158–Sn116": 2.36, "H145–O143": 2.19, "H145–O158": 0.99}, "angles_deg": {"H145–O158–Sn116": 105, "O158–H145–O143": 132}, "imaginary_wavenumber_per_cm": 212, "stiff_vibrations_per_cm": [1363, 3369], "bonded_neighbours_Å": {"Sn116": "O104 2.00, O133 2.04, O127 2.05, O128 2.05, O134 2.05, O158 2.36", "O143": "Sn124 2.01, Sn125 2.01", "H145": "O158 0.99", "O158": "H145 0.99, C153 1.36, Sn116 2.36"}, "bader_charges_e": {"Sn116": 2.59, "O143": -1.26, "H145": 0.68, "O158": -1.24, "sum over the atoms from the gas": -0.01}, "gap_eV": {"r²SCAN+rVV10": 1.49, "HSE06-D3(BJ)": 2.49}, "dipole_e_Å": 0.55, "other_bonds_since_the_reactants": "Sn115–O146 formed"}, {"state": "the path's end", "is": "a minimum", "energy_eV": -3.24, "lengths_Å": {"O158–Sn116": 2.11, "H145–O143": 0.97, "H145–O158": 2.63}, "stiff_vibrations_per_cm": [1496, 3777], "bonded_neighbours_Å": {"Sn116": "O133 2.04, O104 2.04, O127 2.06, O134 2.06, O128 2.07, O158 2.11", "O143": "H145 0.97, Sn125 2.12, Sn124 2.12", "H145": "O143 0.97", "O158": "C153 1.27, Sn116 2.11"}, "bader_charges_e": {"Sn116": 2.63, "O143": -1.26, "H145": 0.62, "O158": -1.26, "sum over the atoms from the gas": -0.14}, "gap_eV": {"r²SCAN+rVV10": 1.47, "HSE06-D3(BJ)": 2.23}, "dipole_e_Å": 0.23, "other_bonds_since_the_reactants": "Sn115–O146 formed"}]}, "structures": {"about": "Positions in Å of the reacting groups and the atoms that hold them, with the vacuum along +z. The minima and saddles are r²SCAN+rVV10's. The slab is periodic in its plane, so two bonded atoms may be printed a cell apart.", "the path's start": "O104 12.41 4.61 15.33; Sn115 9.79 2.73 17.39; Sn116 12.43 4.58 17.33; Sn124 9.19 6.40 17.70; Sn125 11.80 8.23 17.72; O127 10.40 4.68 17.59; O128 13.02 6.52 17.61; O133 11.84 2.62 17.43; O134 14.46 4.47 17.52; O143 10.49 7.31 18.89; H145 11.12 4.08 19.64; O146 10.02 2.71 19.60; C147 10.62 1.93 20.40; C148 9.76 0.86 21.10; F149 9.32 1.43 22.24; F150 8.70 0.54 20.37; F151 10.43 -0.23 21.42; C152 11.91 2.19 20.92; C153 12.57 3.33 20.59; C154 13.87 3.74 21.26; F155 14.55 2.69 21.72; F156 14.64 4.45 20.44; F157 13.56 4.52 22.31; O158 12.08 4.30 19.82; H159 12.37 1.48 21.58", "the saddle": "O104 12.42 4.59 15.32; Sn115 9.77 2.75 17.37; Sn116 12.41 4.60 17.32; Sn124 9.17 6.40 17.67; Sn125 11.80 8.23 17.72; O127 10.37 4.71 17.42; O128 13.02 6.55 17.51; O133 11.83 2.65 17.49; O134 14.45 4.49 17.54; O143 10.58 7.13 18.89; H145 11.30 5.26 19.78; O146 9.88 2.77 19.56; C147 10.57 2.21 20.41; C148 9.90 1.09 21.24; F149 9.35 1.71 22.32; F150 8.93 0.51 20.56; F151 10.75 0.18 21.68; C152 11.86 2.65 20.88; C153 12.50 3.79 20.55; C154 13.79 4.18 21.25; F155 14.34 3.16 21.90; F156 14.68 4.68 20.40; F157 13.50 5.14 22.15; O158 12.14 4.75 19.65; H159 12.35 2.02 21.60", "the path's end": "O104 12.42 4.60 15.37; Sn115 9.79 2.75 17.43; Sn116 12.41 4.57 17.41; Sn124 9.13 6.35 17.57; Sn125 11.86 8.28 17.59; O127 10.36 4.73 17.40; O128 13.00 6.55 17.54; O133 11.83 2.62 17.42; O134 14.47 4.49 17.50; O143 10.49 7.32 18.88; H145 10.84 6.81 19.63; O146 9.89 2.77 19.53; C147 10.62 2.24 20.41; C148 9.91 1.17 21.25; F149 9.23 1.79 22.24; F150 9.02 0.49 20.52; F151 10.75 0.30 21.81; C152 11.89 2.63 20.83; C153 12.58 3.75 20.41; C154 13.82 4.17 21.22; F155 14.40 3.16 21.86; F156 14.73 4.76 20.43; F157 13.43 5.08 22.13; O158 12.25 4.60 19.51; H159 12.34 2.04 21.62"}, "notes_on_the_results": {"doubts": ["Another proposed path, which might be lower, came to nothing in DFT. It reacted in another way first."]}, "run_times": ["search for a molecule's low forms with the learned potential OrbMol-v2 (15 atoms): 82 s on 8 vCPUs (AMD EPYC).", "search for the step's paths with the learned potential PET-MAD and D3(BJ) (159 atoms): 6,402 s on 16 vCPUs (AMD EPYC).", "r²SCAN+rVV10 relaxation, with the learned potential PET-MAD choosing the steps, 7 runs (144 to 159 atoms): 74 to 697 s each on 16 vCPUs (AMD EPYC, Intel Xeon).", "r²SCAN+rVV10 single point, with a search for lower electronic states, 10 runs (144 to 159 atoms): 75 to 429 s each on 16 vCPUs (AMD EPYC, AMD EPYC 9755, Intel Xeon, Intel Xeon 6975P-C).", "r²SCAN+rVV10 relaxation of a molecule in the DFT code, with the learned potential PET-MAD choosing the steps (15 atoms): 44 s on 8 vCPUs (AMD EPYC).", "r²SCAN+rVV10 single point of a molecule in the DFT code, with a search for lower electronic states (15 atoms): 38 s on 8 vCPUs (AMD EPYC).", "r²SCAN+rVV10 search for saddles and their ends in the DFT code, with the learned potential PET-MAD choosing the steps (159 atoms): 5,436 s on 16 vCPUs (Intel Xeon).", "rev-vdW-DF2 single point of a molecule in the DFT code, with a search for lower electronic states (15 atoms): 22 s on 8 vCPUs (AMD EPYC).", "RPBE single point of a molecule in the DFT code, with a search for lower electronic states (15 atoms): 12 s on 8 vCPUs (AMD EPYC).", "HSE06-D3(BJ) single point of a molecule in the DFT code, with a search for lower electronic states, 2 runs (15 atoms): 17 to 19 s each on one H200.", "ωB97M-V single point of a molecule in the DFT code, with a search for lower electronic states, 2 runs (15 atoms): 18 to 22 s each on one H200.", "rev-vdW-DF2 single point, with a search for lower electronic states, 2 runs (144 to 159 atoms): 55 to 76 s each on 16 vCPUs (AMD EPYC).", "RPBE single point, with a search for lower electronic states, 2 runs (144 to 159 atoms): 53 to 56 s each on 16 vCPUs (AMD EPYC).", "HSE06-D3(BJ) single point, with a search for lower electronic states (144 atoms): 14 s on one H200.", "ωB97M-V single point, with a search for lower electronic states (144 atoms): 31 s on one H200.", "rev-vdW-DF2 single points on 3 structures in the DFT code, with a search for lower electronic states (159 atoms): 294 s on 16 vCPUs (Intel Xeon).", "RPBE single points on 3 structures in the DFT code, with a search for lower electronic states (159 atoms): 554 s on 16 vCPUs (Intel Xeon).", "HSE06-D3(BJ) single points on 3 structures in the DFT code, with a search for lower electronic states (159 atoms): 71 s on one H100.", "ωB97M-V single points on 3 structures in the DFT code, with a search for lower electronic states (159 atoms): 144 s on one H100.", "r²SCAN+rVV10 force constants by finite differences in the DFT code, 4 runs (144 to 159 atoms): 689 to 2,058 s each on 16 vCPUs (AMD EPYC, Intel Xeon).", "r²SCAN+rVV10 force constants by finite differences in the DFT code (15 atoms): 98 s on 8 vCPUs (AMD EPYC).", "search for low forms with the learned potential PET-MAD and D3(BJ), 4 runs (147 to 159 atoms): 1,100 to 3,445 s each on 16 vCPUs (AMD EPYC, Intel Xeon).", "search for low forms with the learned potential PET-MAD and D3(BJ) (144 atoms): 1,638 s on 32 vCPUs (Intel Xeon).", "HSE06-D3(BJ) single point, with a search for lower electronic states (159 atoms): 875 s on 16 vCPUs (Intel Xeon).", "ωB97M-V single point, with a search for lower electronic states (159 atoms): 4,075 s on 16 vCPUs (Intel Xeon).", "r²SCAN+rVV10 relaxation of a molecule in the DFT code, with the learned potential OrbMol-v2 choosing the steps (15 atoms): 27 s on 16 vCPUs (AMD EPYC).", "r²SCAN+rVV10 single point of a molecule in the DFT code, with a search for lower electronic states (15 atoms): 29 s on 16 vCPUs (AMD EPYC).", "rev-vdW-DF2 single point of a molecule in the DFT code, with a search for lower electronic states (15 atoms): 20 s on 16 vCPUs (AMD EPYC).", "RPBE single point of a molecule in the DFT code, with a search for lower electronic states (15 atoms): 13 s on 16 vCPUs (AMD EPYC)."]}